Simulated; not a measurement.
{"formula": "K3(B12H12)I", "space_group": "R-3m", "property": "Raman spectrum", "method": {"name": "harmonic modes at Γ, from force constants, Born charges and Raman tensors by perturbation theory in r²SCAN, with Placzek's formula for a powder's areas at 532 nm and 300 K, off resonance", "program": "The DFT code, with our own scripts for the modes, their symmetries and their areas", "known_error": "In our tests on 40 insulators, half of 110 measured Raman lines were met within 1.4%, and nine in ten within 7%; the line of largest area was the one that is measured strongest in 8 of 10 crystals (whose spectra we took from memory), and no efficiency was set against a measured one."}, "notes": ["Strongest means of largest area. Widths aren't calculated, and a narrow line may stand taller.", "Only a few kinds of bond are examined in naming a mode's motion, so it may also stretch others.", "The values leave out spin–orbit coupling.", "The remaining notes are on the crystal's structure and ground state.", "The gap in r²SCAN is typically 20 to 30% too narrow, by our tests.", "With spin–orbit coupling a gap in r²SCAN is usually too narrow, so it needn't be nearer the real one than the gap without."], "caution": "Some of these results are doubtful; see the notes after them.", "structure": {"cell": {"a": 10.193, "c": 11.193}, "sites": [["K", "9d", 0.5, 0, 0.5], ["B", "18h", 0.0579, 0.9421, 0.3801], ["B", "18h", 0.0939, 0.9061, 0.5285], ["H", "18h", 0.0989, 0.9011, 0.2951], ["H", "18h", 0.1605, 0.8395, 0.55], ["I", "3a", 0, 0, 0]], "relaxed_in": "r²SCAN", "starting_structure": "a measured one from the Crystallography Open Database"}, "values": {"lines_allowed_by_symmetry": 20, "strongest_line_cm-1": 2606, "strongest_line_percent_of_area": 28, "strongest_line_efficiency_1e-9_per_cm_per_sr": 230, "total_efficiency_1e-9_per_cm_per_sr": 820, "lines": [{"frequency_cm-1": 124, "symmetry": "Eg", "area_percent_of_strongest": 2, "kinetic_energy_and_motion": "B 80%, H 20%; turns B₁₂H₁₂ groups"}, {"frequency_cm-1": 589, "symmetry": "A1g", "area_percent_of_strongest": 2, "kinetic_energy_and_motion": "B 90%; stretches B–B antisymmetrically"}, {"frequency_cm-1": 594, "symmetry": "Eg", "area_percent_of_strongest": 6, "kinetic_energy_and_motion": "B 88%; stretches B–B antisymmetrically"}, {"frequency_cm-1": 597, "symmetry": "Eg", "area_percent_of_strongest": 6, "kinetic_energy_and_motion": "B 90%; stretches B–B antisymmetrically"}, {"frequency_cm-1": 686, "symmetry": "Eg", "area_percent_of_strongest": "<1", "kinetic_energy_and_motion": "B 71%, H 29%; stretches B–B antisymmetrically"}, {"frequency_cm-1": 691, "symmetry": "A1g", "area_percent_of_strongest": "<1", "kinetic_energy_and_motion": "B 70%, H 30%; stretches B–B antisymmetrically"}, {"frequency_cm-1": 765, "symmetry": "A1g", "area_percent_of_strongest": 65, "kinetic_energy_and_motion": "B 85%; stretches B–B symmetrically"}, {"frequency_cm-1": 779, "symmetry": "Eg", "area_percent_of_strongest": 6, "kinetic_energy_and_motion": "H 60%, B 40%; bends B₁₂H₁₂ groups"}, {"frequency_cm-1": 789, "symmetry": "A1g", "area_percent_of_strongest": 11, "kinetic_energy_and_motion": "H 60%, B 40%; bends B₁₂H₁₂ groups"}, {"frequency_cm-1": 793, "symmetry": "Eg", "area_percent_of_strongest": 4, "kinetic_energy_and_motion": "H 59%, B 41%; bends B₁₂H₁₂ groups"}, {"frequency_cm-1": 951, "symmetry": "A1g", "area_percent_of_strongest": 1, "kinetic_energy_and_motion": "H 67%, B 33%; bends B₁₂H₁₂ groups"}, {"frequency_cm-1": 953, "symmetry": "Eg", "area_percent_of_strongest": 2, "kinetic_energy_and_motion": "H 69%, B 31%; bends B₁₂H₁₂ groups"}, {"frequency_cm-1": 962, "symmetry": "A1g", "area_percent_of_strongest": 1, "kinetic_energy_and_motion": "B 64%, H 36%; stretches B–B"}, {"frequency_cm-1": 963, "symmetry": "Eg", "area_percent_of_strongest": 4, "kinetic_energy_and_motion": "H 53%, B 47%; bends B₁₂H₁₂ groups"}, {"frequency_cm-1": 969, "symmetry": "Eg", "area_percent_of_strongest": 3, "kinetic_energy_and_motion": "B 59%, H 41%; stretches B–B"}, {"frequency_cm-1": 990, "symmetry": "Eg", "area_percent_of_strongest": "<1", "kinetic_energy_and_motion": "H 65%, B 35%; bends B₁₂H₁₂ groups"}, {"frequency_cm-1": 2540, "symmetry": "Eg", "area_percent_of_strongest": 58, "kinetic_energy_and_motion": "H 91%; stretches B–H"}, {"frequency_cm-1": 2549, "symmetry": "A1g", "area_percent_of_strongest": 42, "kinetic_energy_and_motion": "H 91%; stretches B–H"}, {"frequency_cm-1": 2587, "symmetry": "Eg", "area_percent_of_strongest": 43, "kinetic_energy_and_motion": "H 91%; stretches B–H"}, {"frequency_cm-1": 2606, "symmetry": "A1g", "area_percent_of_strongest": 100, "kinetic_energy_and_motion": "H 91%; stretches B–H"}], "optical_modes_by_where_symmetry_allows_them": {"Raman": "8A1g + 12Eg", "infrared": "10A2u + 15Eu", "neither Raman nor infrared": "5A1u + 4A2g"}, "mean_electronic_permittivity": 2.92}, "ground_state": {"method": "r²SCAN", "program": "dft", "energy_above_hull_meV_per_atom": 6, "magnetic_order": "none"}, "notes_on_the_results": {"notes": ["The line at 765 cm⁻¹ is 65% as strong as the strongest, so the calculation's error could make them change places.", "In the vibration at 2606 cm⁻¹, with the largest move of an atom taken as 0.1 Å, the first-order changes of length include +0.05 to +0.11 Å for B–H (1.20 Å long).", "For the three strongest lines, the sites with at least 15% of the kinetic energy are: H1 (78%) in the A1g line at 2606 cm⁻¹; B2 (46%) and B1 (39%) in the A1g line at 765 cm⁻¹; H2 (90%) in the Eg line at 2540 cm⁻¹. An element's sites are numbered in the structure's order.", "The lowest frequency is too near zero to tell whether the crystal would distort, since for such a vibration a real one under 60 cm⁻¹ can't be told from an imaginary one.", "An imaginary mode, A2g at 42i cm⁻¹, isn't Raman-active, and so isn't among the lines.", "Its harmonic spectrum, by frozen waves, has a mode of 42i cm⁻¹ at Γ, so the crystal may distort at 0 K, and all of this is for the undistorted structure."]}, "run_times": {"this_property": ["r²SCAN DFPT Γ-point phonons, permittivity and Born charges with their ground state (28 atoms, 32 k-points, further k-points of its own for the field's response): 50 s on 16 vCPUs (AMD EPYC).", "r²SCAN DFPT Raman tensors and χ⁽²⁾ with their ground state (28 atoms, 3×3×3 k-mesh, further k-points of its own for the field's response): 41 s on 16 vCPUs (Intel Xeon).", "Together these used 24 vCPU-minutes."]}}